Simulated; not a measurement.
{"formula": "VRu3Si", "space_group": "Cmcm", "property": "relaxed structure and formation energy", "method": {"name": "r²SCAN", "program": "dft", "known_error": "On alloys and other crystals with few anions or none in our tests, it missed measured formation enthalpies by 0.05 eV per atom and volumes by 1.5% on average. Its competing phases and elements may have used any of our builds. Put on one zero, their energies agreed within 0.13 meV per atom in nine of ten, but about one magnetic run in fifty ended in another state."}, "notes": ["A learned potential took the relaxation's first steps, and DFT finished it. No distortion of lower symmetry was looked for, except any that an order of spins or orbitals brings, so the crystal may be unstable against one.", "The hull is built from a list of measured and predicted phases of these elements, in the same method. Most of those were relaxed by a learned potential and then loosely by DFT, which in a few left the potential's cell as it was.", "In our tests the cohesive energies of 22 transition metals missed by 0.4 eV per atom on average, and a compound carries its elements' errors in proportion.", "The states at the Fermi level are averaged over about 0.1 eV.", "A label such as Ru1 counts that element's sites, in the structure's order.", "The formation energy is relative to bcc V, hcp Ru and diamond Si.", "Our list of phases has no other structure of this formula, so none was compared."], "values": {"formation_energy_eV_per_atom": -0.452, "energy_above_hull_meV_per_atom": 62, "cohesive_energy_eV_per_atom": 6.1, "band_gap_eV": 0.0, "states_at_fermi_level_per_eV_per_atom": 0.51, "unenhanced_sommerfeld_coefficient_mJ_per_K2_per_mol_of_atoms": 1.2, "density_g_per_cm3": 9.71, "volume_Å3_per_atom": 13.07, "magnetic_order": "none", "dimensions_of_bonding": 3, "is_polar": false, "nearest_neighbours_Å": {"V–Ru": 2.45, "Ru–Si": 2.49}, "neighbours": {"V": "9 Ru (8 at 2.45 to 2.59 and 1 at 3.23 Å) and 5 Si (4 at 2.92 and 1 at 3.04 Å)", "Ru1": "2 V at 2.46 Å, 2 Si at 2.50 Å and 9 Ru at 2.80 to 2.92 Å", "Ru2": "4 Si (2 at 2.53 and 2 at 2.54 Å), 4 V at 2.59 Å and 6 Ru (1 at 2.88, 1 at 2.89 and 4 at 2.92 Å)", "Ru3": "3 V (2 at 2.45 and 1 at 3.23 Å), 2 Si at 2.49 Å and 9 Ru at 2.81 to 2.92 Å", "Si": "8 Ru at 2.49 to 2.54 Å and 4 V at 2.92 Å"}, "lowest_mixture_of_other_formulas": [{"formula": "Ru2VSi", "space_group": "Fm-3m", "share_of_atoms": 0.8, "formation_energy_eV_per_atom": -0.643, "structure_is_from": "the Materials Project"}, {"formula": "Ru", "share_of_atoms": 0.2}], "energy_above_that_mixture_meV_per_atom": 62}, "structure": {"cell": {"a": 4.131, "b": 15.341, "c": 4.126}, "sites": [["V", "4c", 0, 0.1482, 0.25], ["Ru", "4c", 0, 0.5616, 0.25], ["Ru", "4c", 0, 0.7497, 0.25], ["Ru", "4c", 0, 0.9375, 0.25], ["Si", "4c", 0, 0.3463, 0.25]], "relaxed_in": "r²SCAN", "before_relaxation": {"source": "a calculated one from the Alexandria database", "space_group": "Cmcm", "cell": {"a": 4.167, "b": 15.474, "c": 4.158}, "sites": [["V", "4c", 0, 0.148, 0.25], ["Ru", "4c", 0, 0.5614, 0.25], ["Ru", "4c", 0, 0.7495, 0.25], ["Ru", "4c", 0, 0.9373, 0.25], ["Si", "4c", 0, 0.3459, 0.25]]}}, "notes_on_the_results": {"notes": ["No lower state came from starting with parallel or opposed spins."]}, "run_times": {"relaxation_and_ground_state": ["The learned potential PET-OMat, first guess at the structure, which DFT may not use (10 atoms): 10 s on 4 vCPUs (Intel Xeon).", "r²SCAN single point, 10 runs (10 atoms): from 6 s (384 k-points, light settings) to 35 s (672 k-points) on 4 vCPUs, summing to 3.1 min.", "r²SCAN single point, 2 runs (20 atoms, spin-polarised, light settings): 28 s (168 k-points) and 51 s (192 k-points) on 16 vCPUs (Intel Xeon).", "r²SCAN relaxation (10 atoms, 270 k-points, 5 steps): 21 s on 16 vCPUs (Intel Xeon).", "r²SCAN single point with band energies (10 atoms, 336 k-points, bands at 286 k-points): 20 s on 16 vCPUs (Intel Xeon).", "Together these used 45 vCPU-minutes."]}}